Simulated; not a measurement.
{"formula": "VO2", "space_group": "Cc", "property": "relaxed structure and formation energy", "method": {"name": "r²SCAN+U (U = 1 eV on V)", "program": "dft", "known_error": "On oxides and halides with a U in our tests, it missed measured formation enthalpies by 0.03 eV per atom and volumes by 1% on average. Its competing phases and elements may have used one too. Put on one zero, their energies agreed within 0.13 meV per atom in nine of ten, but about one magnetic run in fifty ended in another state."}, "notes": ["A learned potential took the relaxation's first steps, and DFT finished it. No distortion of lower symmetry was looked for, except any that an order of spins or orbitals brings, so the crystal may be unstable against one.", "The hull is built from a list of measured and predicted phases of these elements, in the same method. Most of those were relaxed by a learned potential and then loosely by DFT, which in a few left the potential's cell as it was.", "The energies of the metals with a U, and of O₂, F₂ and Cl₂, each have a shift that is fitted to measured formation enthalpies.", "A label such as V1 counts that element's sites, in the structure's order.", "The formation energy is relative to V's fitted energy and O₂'s fitted energy.", "In our tests on six oxides and oxyhalides of Ti or V with one d electron, the gap in r²SCAN with a U was 0.1 to 0.7 eV too narrow in three, but about 0.8 too wide in the three whose measured gaps are only 0.1 to 0.2 eV.", "r²SCAN+U can choose the wrong magnetic order, or give one to a crystal that really has none.", "A U can give moments to a compound with one d electron that really has none, as it does the metal SrVO₃, and VO₂, whose ions really pair."], "caution": "Some of these results are doubtful; see the notes after them.", "values": {"formation_energy_eV_per_atom": -2.385, "energy_above_hull_meV_per_atom": 80, "band_gap_eV": 0.63, "gap_is_direct": false, "least_direct_gap_eV": 0.69, "density_g_per_cm3": 4.05, "volume_Å3_per_atom": 11.34, "magnetic_order": "ferromagnetic", "kind_of_order_is_decided_in_this_method": true, "net_moment_μB_per_formula_unit": 1.0, "dimensions_of_bonding": 3, "is_polar": true, "nearest_neighbours_Å": {"V–O": 1.73}, "neighbours": {"V1, V2 and V3": "6 O at 1.73 to 2.16 Å", "O1, O3, O4, O5 and O6": "3 V at 1.81 to 2.13 Å", "O2": "3 V (1 at 1.73, 1 at 1.96 and 1 at 2.16 Å)"}, "shortest_distances_of_other_pairs_Å": {"V–V": 2.92}, "lowest_mixture_of_other_formulas": [{"formula": "V8O15", "space_group": "P-1", "share_of_atoms": 0.548, "formation_energy_eV_per_atom": -2.483, "structure_is_from": "the Materials Project"}, {"formula": "V6O13", "space_group": "C2/m", "share_of_atoms": 0.452, "formation_energy_eV_per_atom": -2.405, "structure_is_from": "the Materials Project"}], "energy_above_that_mixture_meV_per_atom": 62}, "measured": ["Measured on VO2 (P21/c): band gap 0.6 eV (298 K).", "Measured on VO2 (phase not stated): band gap 0.6 eV (approximate value).", "Measured on VO2 (phase not stated): band gap 0.6 eV (insulating phase).", "Measured on VO2 (P21/c): density 4.65 g/cm³ (specific gravity).", "Measured on V2O4 (P21/c): density 4.65 g/cm³.", "Measured on VO2 (monoclinic, P21/c): density 4.65 g/cm³ (X-ray density).", "Measured on VO2 (P21/c): formation enthalpy -2.486 eV/atom (298 K).", "Measured on V2O4 (α, P21/c): formation enthalpy -341.1 kcal/mol (298 K).", "Measured on V2O4 (P21/c): formation enthalpy -342 kcal/mol (298 K).", "Measured on VO2 (P21/c): volume 9.79 Å³/atom (diffraction).", "Measured on VO2 (P21/c): volume 9.84 Å³/atom (diffraction)."], "structure": {"cell": {"a": 5.531, "b": 8.154, "c": 9.052, "beta": 91.67}, "sites": [["V", "4a", 0, 0.0716, 0], ["V", "4a", 0.0132, 0.4318, 0.9934], ["V", "4a", 0.24, 0.2387, 0.2544], ["O", "4a", 0.0513, 0.2528, 0.8625], ["O", "4a", 0.1734, 0.0766, 0.37], ["O", "4a", 0.1848, 0.4174, 0.3799], ["O", "4a", 0.3185, 0.0775, 0.0889], ["O", "4a", 0.3222, 0.4198, 0.0937], ["O", "4a", 0.4518, 0.2496, 0.6291]], "relaxed_in": "r²SCAN+U (U = 1 eV on V)", "before_relaxation": {"source": "a calculated one from the Alexandria database", "space_group": "Cc", "cell": {"a": 5.622, "b": 8.296, "c": 9.172, "beta": 91.94}, "sites": [["V", "4a", 0, 0.0686, 0], ["V", "4a", 0.0079, 0.4291, 0.9957], ["V", "4a", 0.2433, 0.2444, 0.2532], ["O", "4a", 0.0537, 0.2485, 0.8641], ["O", "4a", 0.1781, 0.0812, 0.3753], ["O", "4a", 0.1857, 0.4208, 0.3828], ["O", "4a", 0.3175, 0.0768, 0.0933], ["O", "4a", 0.3196, 0.4156, 0.0979], ["O", "4a", 0.4488, 0.2523, 0.6307]]}}, "notes_on_the_results": {"notes": ["Through their 6 O, V1 and V2 each share edges with 5 V, and corners with 2 V (V–O–V 154 to 162°). Through its 6 O, V3 shares edges with 4 V, and corners with 4 V (V–O–V 154 to 162°).", "The crystal lies 80 meV per atom above another structure of this formula, one from our own calculations in space group P2_1/c. That structure has a formation energy of −2.465 eV per atom and 9.8 Å³ per atom, and is listed with 12 atoms in its primitive cell. On its own mesh of k-points, that structure's gap is 0.6 eV in r²SCAN+U (a full calculation may find another magnetic order, and a gap that differs by about 1 eV).", "Another structure of this formula, a measured one (COD 3000344) in space group P2_1/c, lies 71 meV per atom below the crystal.", "Occupations of the d shells' natural orbitals, out of 1 for each spin, with U = 1 eV on V: V1, majority 0.94, 0.35, 0.32, 0.27, 0.24 and minority 0.30, 0.28, 0.18 × 2, 0.11; V2, majority 0.95, 0.35, 0.32, 0.26, 0.25 and minority 0.30, 0.27, 0.19, 0.17, 0.11; V3, majority 0.96, 0.37, 0.33, 0.28, 0.21 and minority 0.29, 0.27, 0.18, 0.16, 0.10.", "The electrons with a U may settle in several states, and this is the lowest that a search found in this cell.", "The band gap is indirect, from the zone-boundary point k = (0, 1, 0) to a point near k = (0, 0.57, 0). Both edges of the gap belong to the majority spin. The least direct gap within one spin lies at the zone-boundary point k = (0.5, 0.5, −0.5). Here k is in the reciprocal axes of the conventional cell."]}, "run_times": {"relaxation_and_ground_state": ["The learned potential PET-OMat, first guess at the structure, which DFT may not use (18 atoms): 10 s on 4 vCPUs (AMD EPYC).", "r²SCAN+U single point, 5 runs (18 atoms): from 13 s (24 k-points, spin-polarised, light settings) to 31 s (48 k-points, spin-polarised) on 4 vCPUs (AMD EPYC), summing to 1.7 min.", "r²SCAN+U single point, 19 runs (spin-polarised): from 12 s (18 atoms, 96 k-points, light settings) to 49 s (18 atoms, 192 k-points) on 16 vCPUs (AMD EPYC), summing to 7.6 min.", "r²SCAN+U search for the lowest filling of the orbitals, 2 runs (18 atoms, 16 k-points, spin-polarised, light settings): 17 to 83 s each on 4 vCPUs (AMD EPYC).", "r²SCAN+U relaxation, 6 runs (spin-polarised): from 33 s (18 atoms, 180 k-points, 2 steps) to 5.7 min (72 atoms, 24 k-points, 10 steps) on 16 vCPUs (AMD EPYC), summing to 10 min.", "r²SCAN+U single point with band energies, 3 runs (18 atoms, 192 k-points, spin-polarised): from 26 s (bands at 34 k-points) to 59 s (bands at 204 k-points) on 16 vCPUs (AMD EPYC), summing to 1.9 min.", "Together these used 5.5 vCPU-hours."]}}